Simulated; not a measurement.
{"reaction": "[WO₂F₂(H₂O)₂] + e⁻ ⇌ [WOF₂(OH)₂]⁻ + H₂O", "what": "Reduction of W(VI) with 2 × fluoride, at a net charge of 0, to W(V), with no proton", "ligand": {"name": "fluoride", "as_a_neutral_molecule": "HF", "SMILES_without_its_movable_protons,_and_with_its_donors_numbered": "[F-:1]"}, "about": "An equilibrium in water at 25 °C and infinite dilution, of the sort that decides what wet etches, cleans and polishes dissolve and keep in solution. A complex here has one central atom, and is given in its lowest form found, with whatever number of bound waters that has. Ions and ligands are crossed to fill series, so many of these species would really precipitate, polymerise or react further, or form too slowly to be seen, and none of that is considered.", "series": ["Reduction of M(VI) with 2 × fluoride, at a net charge of 0, to M(V), with no proton", "Reduction of W(VI) with 2 × L, at a net charge of 0, to W(V), with no proton", "Reduction of W(VI) with n × fluoride, at a net charge of 0, to W(V), with no proton", "Reduction of W(VI) with 2 × fluoride, at a net charge of q, to W(V), with no proton"], "method": {"solvent": "There are two models of the water, both inside a continuum. The fuller one gives each solute 12 explicit outer waters, beyond any that are bound to its centre. The other has no outer waters. The continuum has no hydrogen bonds, and hydrates small or highly charged ions too weakly, so without outer waters a reaction that neutralises charge is often too favourable by many powers of ten.", "structures": "The learned potential OrbMol-v2, with a cheap continuum and corrections from DFT, searched the number of bound waters, the donors, the protons' places, the shape and the conformation. The lowest forms were then relaxed in B3LYP-D4 by PySCF, in C-PCM water with SMD's radii, with def2-SVP on H to F, def2-TZVP on heavier atoms (less the main groups' f functions), and diffuse functions on N, chalcogens and halogens. They were ranked by their free energy in ωB97M-V, the main method, less 8 kJ/mol for each bound water, which is our estimate of its gain from outer waters. The lowest was given outer waters, as were any close second and any likely form with one or two more bound waters, which may last only among outer ones. The lowest of those was then taken, by that method and the potential's vibrations, or by DFT's own where those were in doubt. It's used in every method. The model with no outer waters uses the form from which that cluster was begun, which needn't be its own lowest. Except under its clusters, a species is described below as it is with no outer waters.", "outer_waters": "The learned potential searched about 250 arrangements of the outer waters on that form, and B3LYP-D4 relaxed the whole of the likeliest cluster in which the solute keeps its protons and ligands. Its vibrations are from one-sided differences of DFT's forces, less the potential's estimate of their anharmonic error. A solute X has the chemical potential of X(H₂O)₁₂, less that of (H₂O)₁₂ at a twelfth of the liquid's concentration. One minimum so stands for the liquid's many arrangements. Bound waters may come off as it relaxes, which leaves more than 12 outer ones, and those further ones are subtracted at water's own chemical potential. The solute's conformation isn't searched again among the waters, so it may keep an inner hydrogen bond that they would really open. A free ligand, or an ion with only water's ligands, usually has the mean of two or three independent searches. Any CCSD(T) value with outer waters is ωB97M-V's, plus what CCSD(T) changes in the reaction without them, in which each proton is for this counted as H₃O⁺ less H₂O. There is none if a species has another form among the waters.", "free_energies": "All methods share the terms for nuclear motion: a rigid rotor with B3LYP-D4's unscaled harmonic vibrations, from differences of its forces, with Grimme's free-rotor entropy for modes under about 100 cm⁻¹. Small imaginary wavenumbers, which waters' nearly free turns often give, count as real. The terms include the spin's multiplicity and the symmetry number, which for a complex and its clusters is that of its donors on the nearest ideal polyhedron, halved if it's chiral and its ligand isn't. A linear complex has the whole molecule's, if that is larger. Other forms, conformers and orbital degeneracy aren't counted. Solutes are at 1 mol/L, and water is the pure liquid.", "stand_ins": "So it searched again, with a closed-shell element standing in for the centre, for the outer waters of [WO₂F₂(H₂O)₂], and for the forms and outer waters of [WOF₂(OH)₂]⁻. DFT relaxed both results with the real element, and the second was taken if it was clearly lower or a new form.", "energies": "Final energies are single points by PySCF, in the def2-TZVPD basis with density fitting, in SMD's continuum of water at 25 °C, with SMD18's radii for Br and I and at least 2 Å for each metal. Elements past Kr have def2's scalar-relativistic core potentials, and there is no other relativity, no spin–orbit coupling and no counterpoise correction. The second continuum is C-PCM, with 1.2 times the van der Waals radii (1.32 Å for H, and at least 2.4 Å for metals) and no surface tensions. The values in a vacuum are on the same structures. There most ions with two or more negative charges don't bind their last electrons, which only the basis holds in. Open shells are unrestricted. Several fillings of the centre's open shell were tried where its levels lie close.", "water": "With outer waters, a water molecule's chemical potential is the step from (H₂O)₁₂ to (H₂O)₁₃, by the means of about 16 searches of each. Without them, it's that of one molecule in the continuum, at 55.34 mol/L.", "protons": "With outer waters, the proton's chemical potential is calculated, as the step from (H₂O)₁₂ to H⁺(H₂O)₁₂. Without them it isn't calculated: its hydration free energy is −1112.5 kJ/mol, which Tissandier and colleagues derived from measurements (as given by Kelly, Cramer and Truhlar, J. Phys. Chem. B 111, 408).", "electrons": "The electron is at the standard hydrogen electrode, with H₂ gas at 1 bar calculated in the same method.", "properties": "Charges, spins and Wiberg's bond orders are of ωB97M-V's orbitals in SMD, in intrinsic atomic orbitals that are built on the free atoms' Hartree–Fock orbitals. The frontier levels are that calculation's too, where the lowest empty one is often a diffuse state, and the dipole is about the centre of mass.", "tests": "Of 464 species that were searched again with twice the starts, 13 came out over 14 kJ/mol lower with outer waters, which is 2.5 powers of ten in a constant, and 13 as much higher. The largest fall was 25 kJ/mol. Of 925 searches of outer waters on ions that had several, 1 ended over 25 kJ/mol above their middle one, or the lower of two. Such a stray is left out, but wouldn't be noticed in a complex with a ligand, which nearly always has only one. In 189 reactions with no outer waters, ωB97M-V/def2-QZVPPD was 2.9 kJ/mol from the main method on average (4.2% of their free energies' mean size). In 189 reactions with no outer waters, ωB97M-V by Psi4 was 0.9 kJ/mol from the main method on average (1.3% of their free energies' mean size).", "runs": "The runs below include those on rival forms, whose warnings needn't apply to the forms that are used."}, "results": [{"model": "with 12 outer waters", "equation": "[WO₂F₂(H₂O)₂] + e⁻ ⇌ [WOF₂(OH)₂]⁻ + H₂O", "known_error": "Against 76 potentials that were measured, or follow from measured constants, ωB97M-V's values with 12 outer waters were 0.20 V off on average (34% of their mean size), with a mean error of +0.12. The other methods' average misses were: PBE0-D3(BJ) 0.19, r²SCAN-D4 0.31, CCSD(T) 0.08 (on 12). Between like-charged cases that differ only in the ion or the ligand, the 104 changes were off by 35% of their measured mean size, and 96% of the 83 of 0.2 V or more had the right sign. Within one oxidation state, the 46 changes were off by 14% of their measured mean size, and 100% of the 35 of 0.2 V or more had the right sign. The check of ωB97M-V, whose marks were 0.3 V, 50% and 85%, was passed. For the 5 with this case's charges, the mean error was +0.05, with a standard deviation of 0.33. Too few have this ion or this ligand to give an error for those.", "scatter": "Independent searches of one solute's outer waters scatter by about 6 kJ/mol, which here is a standard deviation of about 0.08 in the value.", "standard potential against the hydrogen electrode, in V": {"ωB97M-V": -0.66, "PBE0-D3(BJ)": -0.66, "r²SCAN-D4": -0.99}, "agreement": "The 3 methods agree in sign, and span 0.33, or 50% of ωB97M-V's value. They share the structures and the model of the water, whose errors aren't in that spread."}, {"model": "with no outer waters", "equation": "[WO₂F₂(H₂O)₂] + e⁻ ⇌ [WOF₂(OH)₂]⁻ + H₂O", "known_error": "Against 76 potentials that were measured, or follow from measured constants, ωB97M-V's values with no outer waters were 0.47 V off on average (83% of their mean size), with a mean error of +0.43. The other methods' average misses were: PBE0-D3(BJ) 0.36, r²SCAN-D4 0.27, LC-ωPBE-D3(BJ) 0.44, CCSD(T) 0.29 (on 12). Between like-charged cases that differ only in the ion or the ligand, the 104 changes were off by 29% of their measured mean size, and 99% of the 83 of 0.2 V or more had the right sign. Within one oxidation state, the 46 changes were off by 18% of their measured mean size, and 100% of the 35 of 0.2 V or more had the right sign. The check of ωB97M-V, whose marks were 0.3 V, 50% and 85%, was missed. For the 5 with this case's charges, the mean error was +0.32, with a standard deviation of 0.23. Too few have this ion or this ligand to give an error for those.", "standard potential against the hydrogen electrode, in V": {"ωB97M-V": -0.32, "PBE0-D3(BJ)": -0.51, "r²SCAN-D4": -0.81, "LC-ωPBE-D3(BJ)": -0.37}, "agreement": "The 4 methods agree in sign, and span 0.49, or 153% of ωB97M-V's value. They share the structures and the model of the water, whose errors aren't in that spread.", "in_another_continuum": {"ωB97M-V in C-PCM": -0.28}}], "free_energy's_parts_kJ_per_mol, with H₂ as the reductant": {"ωB97M-V energy in a vacuum": 1334.4, "ωB97M-V SMD solvation": -136.5, "the protons' cited hydration": -1112.5, "B3LYP-D4 nuclear motion, with spin and symmetry": -54.0, "total with no outer waters": 31.4, "ωB97M-V change to the model with outer waters": 32.5, "total with 12 outer waters": 63.8}, "species": [{"species": "[WO₂F₂(H₂O)₂]", "spin": "singlet", "coordination_number": 6, "shape": "distorted octahedral", "opposite_each_other": ["F and F", "H₂O and O", "H₂O and O"], "bonds_to_the_centre": [{"donor": "F", "B3LYP-D4_lengths_Å": [1.911, 1.913], "ωB97M-V_bond_orders": [0.63, 0.62]}, {"donor": "O", "B3LYP-D4_lengths_Å": [1.725, 1.725], "ωB97M-V_bond_orders": [1.71, 1.72]}, {"donor": "H₂O", "B3LYP-D4_lengths_Å": [2.291, 2.327], "ωB97M-V_bond_orders": [0.23, 0.21]}], "ωB97M-V_charges_e": {"W": 2.15, "F, on average": -0.55, "O, on average": -0.68, "H₂O, on average": 0.16}, "most_positive_proton": {"on": "O", "ωB97M-V_charge_e": 0.445, "B3LYP-D4_bond_length_Å": 0.973}, "ωB97M-V_levels_eV": {"highest filled": -11.075, "lowest empty": 0.6}, "ωB97M-V_dipole_D": 12.8, "ωB97M-V_SMD_solvation_energy_kJ_per_mol": -151.1, "B3LYP-D4_zero_point_energy_kJ_per_mol": 157.2, "symmetry_number": 2, "searched": {"relaxations by the learned potential": 264, "constitutions ranked by DFT": 15, "forms that DFT began to relax": 6}, "other_forms": [{"form": "[WOF₂(OH)₂(H₂O)]", "spin": "singlet", "shape": "octahedral", "donors": {"F": 2, "H₂O": 1, "OH": 2, "O": 1}, "free_energy_above_it_with_no_outer_waters_kJ_per_mol": {"ωB97M-V": 4.7, "PBE0-D3(BJ)": 3.3, "r²SCAN-D4": 0.8, "LC-ωPBE-D3(BJ)": 2.3}}], "B3LYP-D4_harmonic_wavenumbers_cm⁻¹": "96 120 144 165 176 205 210 217 273 286 295 308 352 388 450 581 593 627 632 914 991 1581 1588 3735 3740 3809 3813", "B3LYP-D4_atoms_Å": "W 0.000 0.000 0.000; F 1.276 1.212 -0.751; F -0.961 -0.673 1.509; O -1.349 0.437 -0.983; O 0.557 -1.479 -0.690; O -0.210 1.850 1.336; O 1.733 -0.272 1.529; H -0.435 1.731 2.274; H 0.491 2.523 1.305; H 2.555 -0.640 1.163; H 1.996 0.497 2.063", "forms_compared_with_outer_waters": {"about": "Each is from its own search, and as DFT left it. Their free energies are by ωB97M-V and the learned potential's vibrations, and are unsure by about 10 kJ/mol. ", "forms": [{"form": "[WO₂F₂(H₂O)₂]", "spin": "singlet", "shape": "octahedral", "donors": {"F": 2, "O": 2, "H₂O": 2}, "free_energy_kJ_per_mol": 0}, {"form": "[WOF₂(OH)₂(H₂O)]", "spin": "singlet", "shape": "octahedral", "donors": {"F": 2, "H₂O": 1, "OH": 2, "O": 1}, "free_energy_kJ_per_mol": 17}]}, "its_clusters_with_outer_waters": [{"hydrogen_bonds_given_to_the_outer_waters": 4, "hydrogen_bonds_taken_from_them": 3, "ωB97M-V_charge_on_them_e": 0.24, "B3LYP-D4_bonds_to_the_centre_Å": {"F": [1.914, 1.916], "O": [1.738, 1.74], "H₂O": [2.189, 2.255]}, "ωB97M-V_chemical_potential_less_that_with_no_outer_waters_kJ_per_mol": -12.5}], "the_first_cluster's_B3LYP-D4_atoms_Å": "W 0.000 0.000 0.000; F 1.723 0.706 -0.452; F -1.411 -0.542 1.174; O -0.910 1.107 -0.984; O 0.045 -1.452 -0.957; O 0.202 1.422 1.651; O 1.262 -1.170 1.458; H 0.032 1.096 2.592; H 0.996 2.034 1.678; H 1.946 -1.750 1.012; H 1.699 -0.793 2.273; O 4.267 1.200 2.385; H 3.643 1.875 2.035; H 4.470 0.594 1.634; O 2.495 -0.319 3.669; H 2.942 -1.051 4.121; H 3.215 0.255 3.279; O 4.900 -0.671 0.451; H 4.901 -0.341 -0.460; H 4.285 -1.438 0.440; O -1.602 -1.777 4.204; H -1.133 -2.433 3.633; H -1.621 -2.177 5.086; O -0.091 0.548 4.107; H 0.837 0.231 4.156; H -0.641 -0.272 4.152; O 3.065 -2.795 0.404; H 2.884 -3.571 0.999; H 2.835 -3.087 -0.491; O 2.154 4.082 -0.801; H 2.403 5.014 -0.889; H 1.177 4.055 -0.972; O 2.274 -4.754 2.104; H 2.768 -4.794 2.937; H 1.405 -4.346 2.337; O -0.114 -3.367 2.476; H 0.346 -2.549 2.180; H -0.607 -3.636 1.664; O 2.308 3.034 1.663; H 2.303 3.482 0.771; H 2.238 3.746 2.317; O -0.543 3.864 -1.200; H -0.734 2.904 -1.105; H -1.024 4.285 -0.470; O -1.253 -3.807 -0.014; H -0.792 -3.051 -0.433; H -0.908 -4.591 -0.469"}, {"species": "[WOF₂(OH)₂]⁻", "spin": "doublet", "spins_tried": ["doublet"], "ωB97M-V_⟨S²⟩": 0.754, "coordination_number": 5, "shape": "distorted trigonal bipyramidal", "opposite_each_other": ["F and F"], "bonds_to_the_centre": [{"donor": "F", "B3LYP-D4_lengths_Å": [1.97, 1.972], "ωB97M-V_bond_orders": [0.56, 0.55]}, {"donor": "O", "B3LYP-D4_lengths_Å": [1.727], "ωB97M-V_bond_orders": [1.71]}, {"donor": "OH", "B3LYP-D4_lengths_Å": [1.965, 1.965], "ωB97M-V_bond_orders": [0.72, 0.72]}], "ωB97M-V_charges_e": {"W": 2.0, "F, on average": -0.62, "O": -0.76, "OH, on average": -0.5}, "ωB97M-V_spin_on_the_centre": 0.94, "most_positive_proton": {"on": "O", "ωB97M-V_charge_e": 0.393, "B3LYP-D4_bond_length_Å": 0.971}, "ωB97M-V_levels_eV": {"highest filled": -7.495, "lowest empty": 0.873}, "ωB97M-V_dipole_D": 3.98, "ωB97M-V_SMD_solvation_energy_kJ_per_mol": -256.8, "B3LYP-D4_zero_point_energy_kJ_per_mol": 87.0, "symmetry_number": 2, "searched": {"relaxations by the learned potential": 264, "constitutions ranked by DFT": 20, "forms that DFT began to relax": 14}, "other_forms": [{"form": "[WOF₂(OH)₂(H₂O)]⁻", "spin": "doublet", "shape": "octahedral", "donors": {"F": 2, "O": 1, "OH": 2, "H₂O": 1}, "free_energy_above_it_with_no_outer_waters_kJ_per_mol": {"ωB97M-V": 1.7, "PBE0-D3(BJ)": 7.5, "r²SCAN-D4": 2.0, "LC-ωPBE-D3(BJ)": 4.6}}], "B3LYP-D4_harmonic_wavenumbers_cm⁻¹": "99 191 195 220 227 245 248 404 410 518 526 576 616 797 810 947 3755 3758", "B3LYP-D4_atoms_Å": "W 0.000 0.000 0.000; F 1.514 1.251 -0.141; F -0.883 -1.763 0.026; O -1.328 1.077 0.243; O 0.399 -0.399 -1.882; O 0.897 -0.594 1.645; H -0.075 -1.171 -2.231; H 0.527 -1.407 2.026", "forms_compared_with_outer_waters": {"about": "Each is from its own search, and as DFT left it. Their free energies are by ωB97M-V and the learned potential's vibrations, and are unsure by about 10 kJ/mol. ", "forms": [{"form": "[WOF₂(OH)₂]⁻", "spin": "doublet", "shape": "trigonal bipyramidal", "donors": {"F": 2, "O": 1, "OH": 2}, "free_energy_kJ_per_mol": 0}, {"form": "[WOF₂(OH)₂(H₂O)]⁻", "spin": "doublet", "shape": "octahedral", "donors": {"F": 2, "O": 1, "OH": 2, "H₂O": 1}, "free_energy_kJ_per_mol": 12}]}, "its_clusters_with_outer_waters": [{"hydrogen_bonds_given_to_the_outer_waters": 2, "hydrogen_bonds_taken_from_them": 7, "ωB97M-V_charge_on_them_e": -0.2, "B3LYP-D4_bonds_to_the_centre_Å": {"F": [1.96, 2.017], "O": [1.73], "OH": [1.947, 1.955]}, "ωB97M-V_chemical_potential_less_that_with_no_outer_waters_kJ_per_mol": 3.9}], "the_first_cluster's_B3LYP-D4_atoms_Å": "W 0.000 0.000 0.000; F 1.682 0.985 -0.207; F -1.341 -1.495 0.186; O -1.116 1.321 0.037; O 0.437 -0.794 -1.732; O 0.746 -0.585 1.701; H -0.092 -1.563 -2.080; H 0.272 -1.267 2.243; O -0.747 -3.010 -2.770; H -1.638 -3.078 -2.356; H -0.190 -3.675 -2.311; O -3.199 -2.860 -1.433; H -2.735 -2.223 -0.859; H -3.272 -3.663 -0.871; O 2.738 -2.429 -1.246; H 2.970 -2.214 -0.311; H 2.023 -1.794 -1.464; O -2.985 1.266 2.314; H -3.056 0.297 2.448; H -2.361 1.352 1.569; O -0.582 -4.083 0.832; H -0.817 -3.177 0.550; H 0.062 -4.379 0.145; O -3.110 -4.971 0.404; H -3.177 -5.914 0.193; H -2.150 -4.791 0.586; O -0.398 -2.561 3.253; H -0.320 -3.270 2.583; H -1.332 -2.263 3.164; O 3.238 -1.716 1.389; H 2.362 -1.290 1.563; H 3.264 -2.483 1.979; O 1.083 -4.565 -1.293; H 1.783 -3.858 -1.265; H 1.531 -5.386 -1.544; O 1.979 0.332 -3.702; H 2.862 -0.041 -3.562; H 1.429 -0.066 -2.985; O -2.883 -1.555 2.484; H -3.579 -2.255 2.423; H -2.449 -1.557 1.609; O -4.685 -3.620 2.200; H -4.777 -4.130 3.019; H -4.155 -4.196 1.597"}], "run_times": ["a search by a learned potential (OrbMol-v2, with a cheap continuum), with single points by B3LYP-D4 in C-PCM water in PySCF, 2 runs (3 to 14 atoms): 18 to 130 s each on 8 vCPUs (AMD EPYC).", "relaxation of the likeliest forms by B3LYP-D4 in C-PCM water, in PySCF, 4 runs (11 atoms): 109 to 548 s each on 8 vCPUs (AMD EPYC, Intel Xeon).", "a search by a learned potential (OrbMol-v2, with a cheap continuum), with single points and forces by B3LYP-D4 in C-PCM water in PySCF, 2 runs (14 atoms): 149 to 301 s each on 8 vCPUs (AMD EPYC).", "relaxation of the likeliest forms by B3LYP-D4 in C-PCM water, in PySCF (3 atoms): 17 s on 4 vCPUs (AMD EPYC).", "vibrations by B3LYP-D4 in C-PCM water, in PySCF, 6 runs (2 to 11 atoms): 5 to 274 s each on 4 vCPUs (AMD EPYC).", "def2-TZVPD single points in PySCF, in four functionals in SMD water, and in ωB97M-V also in C-PCM and a vacuum, 11 runs (2 to 11 atoms): 5 to 455 s each on 4 vCPUs (AMD EPYC, Intel Xeon).", "a search for forms with more bound waters by a learned potential (OrbMol-v2, with a cheap continuum), with single points by B3LYP-D4 in C-PCM water in PySCF (14 atoms): 34 s on 8 vCPUs (AMD EPYC).", "a search of outer waters by a learned potential (OrbMol-v2, with a cheap continuum), 4 runs (44 to 47 atoms): 457 to 941 s each on 32 vCPUs (AMD EPYC, Intel Xeon).", "relaxation with outer waters by B3LYP-D4 in C-PCM water, in PySCF, 8 runs (44 to 47 atoms): 449 to 1,513 s each on 16 vCPUs (AMD EPYC, Intel Xeon).", "a search of outer waters by a learned potential (OrbMol-v2, with a cheap continuum), with a closed-shell stand-in for the centre, 4 runs (44 to 47 atoms): 715 to 1,159 s each on 32 vCPUs (AMD EPYC, Intel Xeon).", "def2-TZVPD single points in PySCF, in three functionals in SMD water, 4 runs (44 to 47 atoms): 1,007 to 1,677 s each on 16 vCPUs (AMD EPYC).", "vibrations with outer waters by B3LYP-D4 in C-PCM water, in PySCF, 4 runs (44 to 47 atoms): 1,155 to 1,795 s each on 32 vCPUs (AMD EPYC, Intel Xeon).", "a search by a learned potential (OrbMol-v2, with a cheap continuum and a closed-shell stand-in for the centre), with single points and forces by B3LYP-D4 in C-PCM water in PySCF (14 atoms): 195 s on 8 vCPUs (Intel Xeon).", "vibrations by B3LYP-D4 in C-PCM water, in PySCF (11 atoms): 132 s on 16 vCPUs (Intel Xeon).", "relaxation by B3LYP-D4 in C-PCM water, in PySCF (2 atoms): 17 s on 4 vCPUs (AMD EPYC)."]}